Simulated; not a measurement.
{"formula": "Cs2AgFeCl6", "space_group": "Fm-3m", "property": "relaxed structure and formation energy", "method": {"name": "r²SCAN+U+rVV10 (U = 2.5 eV on Fe)", "program": "dft", "known_error": "On oxides and halides with a U in our tests, it missed measured formation enthalpies by 0.03 eV per atom and volumes by 2% on average. Its competing phases and elements may have used any of our builds. Put on one zero, their energies agreed within 0.13 meV per atom in nine of ten, but about one magnetic run in fifty ended in another state."}, "notes": ["A learned potential took the relaxation's first steps, and DFT finished it. No distortion of lower symmetry was looked for, except any that an order of spins or orbitals brings, so the crystal may be unstable against one.", "The hull is built from a list of measured and predicted phases of these elements, in the same method. Most of those were relaxed by a learned potential and then loosely by DFT, which in a few left the potential's cell as it was.", "The energies of the metals with a U, and of O₂, F₂ and Cl₂, each have a shift that is fitted to measured formation enthalpies.", "The formation energy is relative to bcc Cs, fcc Ag, Fe's fitted energy and Cl₂'s fitted energy.", "Our list of phases has no other structure of this formula, so none was compared.", "Its gap is called direct or indirect in the zone of the magnetic cell, which is twice as large as the crystal's primitive cell and folds its bands.", "In our tests on five chlorides and bromides, the gap in r²SCAN with a U was up to 1.5 eV too narrow.", "r²SCAN+U+rVV10 can choose the wrong magnetic order, or give one to a crystal that really has none."], "caution": "Some of these results are doubtful; see the notes after them.", "structure": {"cell": {"a": 10.191}, "sites": [["Cs", "8c", 0.25, 0.25, 0.25], ["Ag", "4a", 0, 0, 0], ["Fe", "4b", 0.5, 0.5, 0.5], ["Cl", "24e", 0.2636, 0, 0]], "relaxed_in": "r²SCAN+U+rVV10 (U = 2.5 eV on Fe)", "before_relaxation": {"source": "a calculated one from the Alexandria database", "space_group": "Fm-3m", "cell": {"a": 10.397}, "sites": [["Cs", "8c", 0.25, 0.25, 0.25], ["Ag", "4a", 0, 0, 0], ["Fe", "4b", 0.5, 0.5, 0.5], ["Cl", "24e", 0.2663, 0, 0]]}}, "values": {"formation_energy_eV_per_atom": -1.56, "energy_above_hull_meV_per_atom": 0, "band_gap_eV": 1.18, "gap_is_direct": false, "least_direct_gap_eV": 1.22, "density_g_per_cm3": 4.03, "volume_Å3_per_atom": 26.46, "magnetic_order": "antiferromagnetic", "kind_of_order_is_decided_in_this_method": true, "net_moment_μB_per_formula_unit": 0.0, "dimensions_of_bonding": 3, "is_polar": false, "nearest_neighbours_Å": {"Fe–Cl": 2.41, "Ag–Cl": 2.69, "Cs–Cl": 3.61}, "neighbours": {"Cs": "12 Cl at 3.61 Å [CsCl₁₂ cuboctahedron]", "Ag": "6 Cl at 2.69 Å [AgCl₆ octahedron]", "Fe": "6 Cl at 2.41 Å [FeCl₆ octahedron]", "Cl": "1 Fe at 2.41 Å, 1 Ag at 2.69 Å (Fe–Cl–Ag 180°) and 4 Cs at 3.61 Å"}, "lowest_mixture_of_other_formulas": [{"formula": "Cs3Fe2Cl9", "space_group": "P6_3/mmc", "share_of_atoms": 0.7, "formation_energy_eV_per_atom": -1.696, "structure_is_from": "the Materials Project"}, {"formula": "CsAgCl2", "space_group": "Cmcm", "share_of_atoms": 0.2, "formation_energy_eV_per_atom": -1.462, "structure_is_from": "the Materials Project"}, {"formula": "AgCl", "space_group": "Fm-3m", "share_of_atoms": 0.1, "formation_energy_eV_per_atom": -0.617, "structure_is_from": "the Materials Project"}], "energy_above_that_mixture_meV_per_atom": -18}, "measured": ["Measured: band gap 1.6 eV (cubic double perovskite, UV-Vis diffuse reflectance).", "Measured: band gap 1.55 eV."], "notes_on_the_results": {"notes": ["Through its 6 Cl, Ag shares corners with 6 Fe. Through its 6 Cl, Fe shares corners with 6 Ag. That count leaves out Cs.", "The relaxed crystal is itself among the listed phases, one from our own calculations.", "In its magnetic order, a distortion strains the crystal by up to 0.5% and shifts atoms by up to 0.02 Å, which is averaged out in the structure that is given.", "Occupations of the d shells' natural orbitals, out of 1 for each spin, with U = 2.5 eV on Fe: Fe, majority 1.00 × 3, 0.99 × 2 and minority 0.37, 0.36, 0.07 × 3."]}, "run_times": {"relaxation_and_ground_state": ["The learned potential PET-OMat, first guess at the structure, which DFT may not use (10 atoms): 9 s on 4 vCPUs (AMD EPYC).", "r²SCAN+U+rVV10 single point, 7 runs (spin-polarised): from 6 s (10 atoms, 4×4×4 k-mesh, light settings) to 18 s (10 atoms, 6×6×6 k-mesh) on 4 vCPUs, summing to 88 s.", "r²SCAN+U+rVV10 single point, 2 runs (20 atoms, spin-polarised): 8 s (32 k-points, light settings) and 9 s (72 k-points) on 16 vCPUs (AMD EPYC).", "r²SCAN+U+rVV10 relaxation, 2 runs (spin-polarised, 5 steps): 7 s (10 atoms, 4×4×4 k-mesh) and 13 s (20 atoms, 36 k-points) on 16 vCPUs.", "r²SCAN+U+rVV10 single point (10 atoms, 4×4×4 k-mesh, light settings): 9 s on 4 vCPUs (AMD EPYC).", "r²SCAN+U+rVV10 single point with band energies, 3 runs (20 atoms, 72 k-points, spin-polarised): from 15 s (bands at 6 k-points) to 20 s (bands at 19 k-points) on 16 vCPUs (AMD EPYC), summing to 55 s.", "Together these used 32 vCPU-minutes."]}}